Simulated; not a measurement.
{"material": "amorphous Fe₇₃B₂₀Ni₇", "nominal_atomic_percent": {"B": 20.0, "Fe": 73.0, "Ni": 7.0}, "how_its_cells_were_made": "The learned potential PET-OMat-S 1.0 cooled 4 melts of about 100 atoms (starting temperature 2400 to 2600 K) at 66 to 71 K/ps, with its pressure corrected to DFT's, to 45% of their starting temperature, and then to 300 K in a few ps. VASP, in r²SCAN at one k-point, with collinear spin from a ferromagnetic start, then relaxed each glass's atoms and volume at 0 K. So fast a quench leaves more disorder than a real glass has, and the composition may really crystallise or unmix.", "cell": "Number 4 of 4. One cell's values scatter about the glass's.", "atoms_in_the_cell": {"B": 20, "Fe": 73, "Ni": 7}, "structure": {"method": "A learned potential's quench, relaxed in r²SCAN by VASP.", "cubic_cell_side_angstrom": 10.172, "positions_angstrom": {"B": [[1.97, 2.45, 1.42], [0.62, 9.19, 6.2], [9.84, 2.39, 3.81], [0.32, 3.9, 8.04], [4.91, 8.28, 2.13], [9.86, 9.8, 2.72], [5.17, 1.25, 3.17], [7.68, 6.62, 3.59], [4.48, 4.29, 2.94], [0.49, 9.72, 1.17], [6.27, 3.31, 5.36], [3.5, 0.88, 3.89], [4.82, 0.74, 9.78], [7.06, 7.75, 9.93], [9.36, 6.81, 6.73], [3.21, 6.21, 7.24], [7.2, 3.76, 1.07], [3.61, 3.02, 8.06], [1.39, 6.09, 4.84], [7.9, 0.11, 4.95]], "Fe": [[7.48, 0.73, 6.91], [7.79, 6.6, 8.1], [10.01, 0.45, 4.61], [2.1, 0.29, 5.59], [5.47, 2.31, 7.22], [4.78, 6.81, 0.57], [5.33, 6.63, 6.62], [3.33, 6.64, 5.14], [0.77, 3.17, 10.08], [10.13, 7.89, 2.04], [9.89, 8.37, 8.09], [4.13, 0.09, 1.71], [1.73, 9.59, 8.0], [6.48, 5.36, 2.43], [8.37, 8.62, 3.68], [8.54, 3.43, 2.56], [1.88, 0.02, 2.82], [8.35, 9.66, 1.04], [9.58, 6.64, 4.58], [9.02, 5.74, 2.18], [5.37, 5.12, 4.64], [4.17, 4.43, 6.55], [8.79, 8.72, 6.05], [7.04, 7.6, 1.83], [1.45, 2.05, 8.15], [8.28, 2.56, 5.34], [3.75, 2.45, 2.32], [6.62, 3.37, 9.22], [9.87, 0.57, 9.52], [2.81, 6.87, 9.16], [0.09, 4.39, 4.37], [2.71, 4.45, 4.14], [1.76, 2.22, 3.8], [0.9, 5.97, 0.54], [9.0, 7.2, 0.05], [6.26, 9.0, 5.72], [2.09, 0.62, 0.28], [9.85, 0.57, 7.1], [7.69, 9.05, 8.49], [0.14, 1.49, 1.87], [0.4, 2.62, 5.97], [2.81, 2.51, 6.2], [2.68, 8.06, 1.61], [0.66, 3.91, 2.17], [2.32, 4.51, 8.69], [6.15, 1.64, 1.21], [3.67, 2.49, 10.03], [3.77, 8.86, 3.96], [5.15, 4.07, 0.96], [0.26, 5.99, 8.41], [1.18, 8.32, 4.32], [1.61, 4.82, 6.45], [9.17, 4.76, 6.65], [3.68, 9.06, 9.6], [1.32, 7.29, 6.56], [5.48, 9.84, 7.98], [1.42, 6.19, 2.87], [6.25, 9.69, 3.01], [5.92, 9.32, 0.4], [7.82, 4.72, 4.48], [3.54, 0.9, 8.03], [6.9, 5.69, 0.04], [4.39, 2.73, 4.59], [4.03, 6.32, 2.75], [6.27, 3.11, 3.15], [8.95, 4.54, 9.75], [2.86, 4.72, 1.14], [7.08, 1.03, 9.23], [8.18, 1.08, 3.04], [7.46, 6.72, 5.68], [5.79, 7.43, 4.0], [4.68, 5.0, 8.85], [6.82, 4.5, 6.98]], "Ni": [[3.68, 8.39, 7.05], [8.53, 2.28, 0.46], [8.86, 2.61, 8.07], [4.39, 0.41, 5.79], [1.05, 8.37, 9.99], [5.51, 7.56, 8.67], [6.32, 1.29, 4.81]]}}, "density": {"method": "The volume that VASP's r²SCAN gave after the learned potential's quench.", "known_error": "Against 31 measured amorphous metals it was 3% high on average, and its root-mean-square error in a change was 9%.", "g_per_cm3": 7.42}}